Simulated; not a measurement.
{"formula": "Sc2ZrZn2", "space_group": "Cmcm", "property": "magnetic ground state among collinear orders", "method": {"name": "r²SCAN", "program": "dft", "known_error": "On metals with no moment on V to Ni or in an f shell in our tests, it told rightly whether a magnet has a net moment or is an antiferromagnet in 4 of 7, gave moments to 7 of 18 that have no magnetic order, and made weak magnets' moments several times too large. Its competing phases and elements may have used any of our builds. Put on one zero, their energies agreed within 0.13 meV per atom in nine of ten, but about one magnetic run in fifty ended in another state."}, "notes": ["The moments are spins alone, and a site's is that within a sphere whose radius is about 0.4 of its atom's shortest bond.", "A label such as Sc1 counts that element's sites, in the structure's order.", "The polarisation is averaged over about 0.1 eV."], "caution": "Some of these results are doubtful; see the notes after them.", "values": {"magnetic_order": "ferromagnetic", "kind_of_order_is_decided_in_this_method": false, "net_moment_μB_per_formula_unit": 0.25, "magnetisation_T": 0.029, "site_moments_μB": {"Sc1": 0.07, "Zr": 0.07}, "spin_polarisation_at_fermi_level_percent": 4, "list_of_orders": [{"order": "parallel spins", "energy_meV_per_magnetic_atom": 0}, {"order": "no moments", "energy_meV_per_magnetic_atom": 0.9}]}, "structure": {"cell": {"a": 3.337, "b": 24.52, "c": 4.764}, "sites": [["Sc", "4c", 0, 0.0466, 0.25], ["Sc", "4c", 0, 0.2353, 0.25], ["Zr", "4c", 0, 0.8531, 0.25], ["Zn", "4c", 0, 0.4506, 0.25], ["Zn", "4c", 0, 0.6417, 0.25]], "relaxed_in": "r²SCAN", "starting_structure": "a calculated one from the Alexandria database"}, "ground_state": {"method": "r²SCAN", "program": "dft", "energy_above_hull_meV_per_atom": 53}, "notes_on_the_results": {"notes": ["By their coarse meshes of k-points, the list's energies can be several meV off.", "The magnetic order is undecided, since the lowest states are too close to rank with confidence. The values are for one of them. DFT often gives a metal weak moments that the real one lacks, so this one's may not be real.", "No state is clearly lower than this one, of those found from eight collinear starts. The list's distances and energies, per magnetic atom, are from rougher runs with fewer k-points, on the structure relaxed from parallel spins. With the full k-points, and relaxed only where that promised a gain, the best other state lies 1.1 meV per magnetic atom higher. One rougher run, whose opposed spins are slight within the atomic spheres, ended 1.4 meV per magnetic atom below parallel spins, and isn't counted among the other states. The atoms that count as magnetic here are half of the Sc and all of the Zr."]}}